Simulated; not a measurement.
{"formula": "Au4In3Sn3", "space_group": "Cm", "property": "electric field gradients and quadrupole couplings", "method": {"name": "r²SCAN", "program": "dft", "known_error": "These runs use's own PAW data, which differ from the ground state's."}, "notes": ["The gradients are for atoms at rest. Vzz is the tensor's principal value of largest size. A coupling is the size of eQVzz/h, for the isotope's tabulated quadrupole moment Q (Stone, IAEA, INDC(NDS)-0833, 2021). A site's number counts its element's sites in the structure's order.", "Spin–orbit coupling is left out, which can move the gradients at and beside Au, In and Sn. In our tests it moved some heavy elements' by next to nothing, and Bi's in Bi₂Se₃ by over half."], "values": {"sites": {"Au1": {"Vzz_1e21_V_per_m2": -4.14, "asymmetry": 0.03, "Vzz_axis": "along c (along its bonds to Au and In)", "isotope": "197Au", "quadrupole_coupling_size_MHz": 54.7, "highest_NQR_line_MHz": 27.4}, "Au2": {"Vzz_1e21_V_per_m2": -4.17, "asymmetry": 0.03, "Vzz_axis": "along c (along its bonds to Au and In)", "isotope": "197Au", "quadrupole_coupling_size_MHz": 55.1, "highest_NQR_line_MHz": 27.6}, "Au3": {"Vzz_1e21_V_per_m2": -7.26, "asymmetry": 0.01, "Vzz_axis": "along c (along its bonds to Au and In)", "isotope": "197Au", "quadrupole_coupling_size_MHz": 96.1, "highest_NQR_line_MHz": 48.0}, "Au4": {"Vzz_1e21_V_per_m2": -7.47, "asymmetry": 0.03, "Vzz_axis": "along c (along its bonds to Au and Sn)", "isotope": "197Au", "quadrupole_coupling_size_MHz": 98.8, "highest_NQR_line_MHz": 49.4}, "In1": {"Vzz_1e21_V_per_m2": -0.55, "asymmetry": 0.3, "isotope": "115In", "quadrupole_coupling_size_MHz": 10.3, "highest_NQR_line_MHz": 1.71}, "In2": {"Vzz_1e21_V_per_m2": -0.29, "asymmetry": 0.29, "isotope": "115In", "quadrupole_coupling_size_MHz": 5.41, "highest_NQR_line_MHz": 0.896}, "In3": {"Vzz_1e21_V_per_m2": 1.96, "asymmetry": 0.2, "isotope": "115In", "quadrupole_coupling_size_MHz": 36.7, "highest_NQR_line_MHz": 6.09}, "Sn1": {"Vzz_1e21_V_per_m2": 2.23, "asymmetry": 0.15}, "Sn2": {"Vzz_1e21_V_per_m2": 8.06, "asymmetry": 0.01}, "Sn3": {"Vzz_1e21_V_per_m2": 7.41, "asymmetry": 0.02}}}, "structure": {"cell": {"a": 7.877, "b": 4.513, "c": 13.292, "beta": 89.98}, "sites": [["Au", "2a", 0, 0, 0], ["Au", "2a", 0.0007, 0, 0.2145], ["Au", "2a", 0.3341, 0, 0.5017], ["Au", "2a", 0.3356, 0, 0.7143], ["In", "2a", 0.333, 0, 0.2889], ["In", "2a", 1.0021, 0, 0.4282], ["In", "2a", 1.0031, 0, 0.7846], ["Sn", "2a", 0.3327, 0, 0.927], ["Sn", "2a", 0.6684, 0, 0.1153], ["Sn", "2a", 0.6669, 0, 0.6059]], "relaxed_in": "r²SCAN", "starting_structure": "a calculated one from the Materials Project"}, "ground_state": {"method": "r²SCAN", "program": "dft", "energy_above_hull_meV_per_atom": 10, "magnetic_order": "none"}, "notes_on_the_results": {"notes": ["By Löwdin's projections in the DFT code, Au2's d orbitals hold 9.61 electrons, and dxy + dx²−y² − (dxz + dyz)/2 − dz² is 0.00, with z along the axis of Vzz; Au3's d orbitals hold 9.61 electrons, and dxy + dx²−y² − (dxz + dyz)/2 − dz² is +0.01, with z along the axis of Vzz; Au4's d orbitals hold 9.61 electrons, and dxy + dx²−y² − (dxz + dyz)/2 − dz² is +0.01, with z along the axis of Vzz. These counts move charge from anions to cations, so they compare only between sites with like neighbours, and to about 0.03 electron. A positive imbalance makes Vzz more positive, but uneven p orbitals, which aren't counted, often outweigh it.", "The gradient at Au1, Au2, Au3 and Au4 is less sure than the known error says. Those of linear gold(I) were 11 to 38% too small, and those of square-planar gold(III) up to 1.9 mm/s off, most of all where the measured one is near zero.", "At In1, In2, In3, Sn1, Sn2 and Sn3, a coarser mesh of k-points may change the gradient by up to a quarter, or by 0.04 × 10²¹ V/m² where it is small.", "The remaining notes are on the crystal's structure and ground state.", "The crystal's structure is within 0.1 Å of space group P3m1."]}, "run_times": {"this_property": ["r²SCAN single point with electric field gradients (10 atoms, 1,728 k-points): 88 s on 16 vCPUs (Intel Xeon).", "r²SCAN single point with electric field gradients on a coarser k-mesh as a check (10 atoms, 810 k-points): 3.2 min on 4 vCPUs (Intel Xeon).", "r²SCAN single point (10 atoms, 384 k-points): 20 s on 16 vCPUs (AMD EPYC).", "Together these used 42 vCPU-minutes."]}}